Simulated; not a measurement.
{"formula": "Zn2InSb2", "space_group": "I4/mmm", "property": "relaxed structure and formation energy", "method": {"name": "r²SCAN+rVV10", "program": "dft"}, "notes": ["A learned potential took the relaxation's first steps, and DFT finished it. No distortion of lower symmetry was looked for, except any that an order of spins or orbitals brings, so the crystal may be unstable against one.", "The values with spin–orbit coupling rest on a further run, with no atom moved. All the others leave it out.", "The hull is built from a list of measured and predicted phases of these elements, in the same method. Most of those were relaxed by a learned potential and then loosely by DFT, which in a few left the potential's cell as it was.", "The states at the Fermi level are averaged over about 0.1 eV.", "The formation energy is relative to hcp Zn, fcc In and rhombohedral Sb."], "structure": {"cell": {"a": 4.001, "c": 15.316}, "sites": [["Zn", "4d", 0, 0.5, 0.25], ["In", "2a", 0, 0, 0], ["Sb", "4e", 0, 0, 0.3704]], "relaxed_in": "r²SCAN+rVV10", "before_relaxation": {"source": "a calculated one from the Alexandria database", "space_group": "I4/mmm", "cell": {"a": 4.046, "c": 15.611}, "sites": [["Zn", "4d", 0, 0.5, 0.25], ["In", "2a", 0, 0, 0], ["Sb", "4e", 0, 0, 0.3713]]}}, "values": {"formation_energy_eV_per_atom": 0.036, "energy_above_hull_meV_per_atom": 139, "cohesive_energy_eV_per_atom": 2.28, "band_gap_eV": 0.0, "states_at_fermi_level_per_eV_per_atom": 0.31, "unenhanced_sommerfeld_coefficient_mJ_per_K2_per_mol_of_atoms": 0.74, "density_g_per_cm3": 6.62, "volume_Å3_per_atom": 24.52, "magnetic_order": "none", "formation_energy_with_spin_orbit_eV_per_atom": 0.036, "band_gap_with_spin_orbit_eV": 0.0, "states_at_fermi_level_with_spin_orbit_per_eV_per_atom": 0.32, "dimensions_of_bonding": 3, "is_polar": false, "nearest_neighbours_Å": {"Zn–Sb": 2.72, "In–Sb": 3.46}, "neighbours": {"Zn": "4 Sb at 2.72 Å and 4 Zn at 2.83 Å", "In": "8 Sb at 3.46 Å [cube]", "Sb": "4 Zn at 2.72 Å and 4 In at 3.46 Å"}, "shortest_distances_of_other_pairs_Å": {"Sb–Sb": 3.97}, "lowest_mixture_of_other_formulas": [{"formula": "InSb", "space_group": "F-43m", "share_of_atoms": 0.4, "formation_energy_eV_per_atom": -0.201, "structure_is_from": "the Materials Project"}, {"formula": "ZnSb", "space_group": "Pbca", "share_of_atoms": 0.4, "formation_energy_eV_per_atom": -0.055, "structure_is_from": "the Materials Project"}, {"formula": "Zn", "share_of_atoms": 0.2}], "energy_above_that_mixture_meV_per_atom": 139}, "notes_on_the_results": {"notes": ["Another structure of this formula, one built by analogy in space group I4cm, lies 6 meV per atom above the crystal.", "No lower state came from starting with parallel spins."], "on_the_method": {"known_error": "On compounds with a large volume per atom in our tests, it missed measured formation enthalpies by 0.06 eV per atom and volumes by 1.7% on average. Its competing phases and elements may have used any of our builds. Put on one zero, their energies agreed within 0.13 meV per atom in nine of ten, but about one magnetic run in fifty ended in another state."}}, "run_times": {"relaxation_and_ground_state": ["The learned potential PET-MAD, first guess at the structure, which DFT may not use (5 atoms): 14 s on 4 vCPUs (AMD EPYC).", "r²SCAN+rVV10 single point, 4 runs (5 atoms): from 5 s (243 k-points, spin-polarised, light settings) to 10 s (243 k-points, light settings) on 4 vCPUs (Intel Xeon), summing to 29 s.", "r²SCAN+rVV10 relaxation (5 atoms, 400 k-points, 7 steps): 18 s on 4 vCPUs (Intel Xeon).", "r²SCAN+rVV10 relaxation (5 atoms, 800 k-points, 5 steps): 8 s on 16 vCPUs (Intel Xeon).", "r²SCAN+rVV10 single point with band energies (5 atoms, 400 k-points, bands at 172 k-points): 16 s on 4 vCPUs (Intel Xeon).", "r²SCAN+rVV10 single point with density of states (5 atoms, 147 k-points, 1,176-point k-mesh for the density of states): 10 s on 4 vCPUs (Intel Xeon).", "r²SCAN+rVV10+SOC single point with density of states (5 atoms, 147 k-points, 1,176-point k-mesh for the density of states): 13 s on 16 vCPUs (Intel Xeon).", "Together these used 11 vCPU-minutes."]}}